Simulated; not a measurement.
{"formula": "Ag2In2SeS3", "space_group": "C2", "property": "point defect", "of": {"defect": "interstitial H"}, "method": {"name": "HSE06 supercell at one k-point, with the atoms held where r²SCAN+rVV10 left them after a search in PBEsol, and corrected for its size", "program": "VASP 6.6.1, with our DFT code for the band gap and the permittivities, and pydefect 0.10.1 for the correction", "known_error": "Hydrogen's levels were 0.09 eV from measured ones on average in eight semiconductors."}, "notes": ["Charges from +1 to −1 were calculated, in a supercell of 48 atoms whose images lie 10.9 Å apart. There, at one mean-value k-point, away from Γ, VASP relaxed 14 defect structures with PBEsol, and then, with r²SCAN+rVV10, the best at each charge that the defect held. A relaxation stops, often at its first step in the second functional, once it is predicted to gain under 4 meV more in the first or 8 meV in the second, and that gain is counted. One that runs out of steps may have up to 50 meV left. The size correction (after Kumagai and Oba) uses a static permittivity of 9.8 to 10.5 by axis.", "Only its likeliest places were calculated, so a lower one may have been missed. Only the nearest neighbours are listed, so longer bonds may be left out.", "A shallow level's depth isn't the hybrid's own, since the model takes its mass and permittivity from the study in r²SCAN.", "The remaining notes are on the crystal's structure and ground state.", "r²SCAN+rVV10 puts Cu's and Ag's filled d levels too high, so such a compound's gap is typically 0.6 to 1.1 eV too narrow, and can close."], "caution": "Some of these results are doubtful; see the notes after them.", "values": {"host_band_gap_eV": 1.34, "stable_charges": [1, 0], "transition_levels": [{"charges": "+1/0", "above_valence_band_eV": 1.33, "below_conduction_band_eV": 0.02, "kind": "shallow donor"}]}, "structure": {"cell": {"a": 12.827, "b": 5.879, "c": 5.974, "beta": 117.4}, "sites": [["Ag", "4c", 0.1346, 0, 0.8647], ["In", "4c", 0.1251, 0.4866, 0.377], ["Se", "2a", 0, 0.7459, 0], ["S", "2b", 0, 0.2502, 0.5], ["S", "4c", 0.2479, 0.2338, 0.2631]], "relaxed_in": "r²SCAN+rVV10", "starting_structure": "a calculated one from the Open Quantum Materials Database"}, "ground_state": {"method": "r²SCAN+rVV10", "program": "our DFT code", "energy_above_hull_meV_per_atom": 7, "magnetic_order": "none"}, "notes_on_the_results": {"notes": ["VASP then ran HSE06 on three of the defect's structures and on the perfect cell, with the atoms held. Those are the states that were stable in r²SCAN or might become so, and the hybrid hasn't tested any other charge. The valence-band top is the perfect cell's highest level, moved by r²SCAN's step from its k-point to the true top, and the gap of 1.3 eV is HSE06's by our DFT code.", "As the Fermi level rises through the gap, the defect's charge goes from +1 to 0. (+1/0) is shallow: no deeper state of its electron was found, and a hydrogen-like model with a calculated band mass of 0.13 free-electron masses binds it by roughly 0.018 eV. No negative state was found to be stable in the gap (though the crossing (+1/−1) lies only 0.20 eV inside the conduction band).", "Counting from the valence-band top, the study from r²SCAN+rVV10's energies, in the same gap, has (+1/0) shallow, about 0.018 eV from the conduction-band bottom by a hydrogen-like model.", "At a charge of +1, it has 1 S at 1.37 Å, and one Ag atom has moved 0.8 Å away from it.", "In HSE06 some of the charge is in a band at a charge of 0, so that state is left out.", "These further numbers aren't settled. A state at a charge of 0 isn't counted, since some of the charge is in a band. If it is counted, then by HSE06's own states, at +1, 0 and −1, (+1/0) lies 0.68 eV inside the conduction band. The energy of so spread an electron depends on the cell. At its one k-point, the perfect crystal's lowest empty level lies 0.95 eV above the conduction-band bottom, and the electron gains up to 0.11 eV by exchange with itself."]}, "run_times": {"this_property": ["Our DFT code, r²SCAN single point, 2 runs (8 atoms): 11 s (48 k-points) and 28 s (200 k-points) on 4 vCPUs (AMD EPYC).", "Our DFT code, r²SCAN single point with band energies (8 atoms, 128 k-points, bands at 194 k-points): 14 s on 16 vCPUs (AMD EPYC).", "Our DFT code, r²SCAN single point with band energies, 2 runs (8 atoms): 16 s (128 k-points, bands at 5 k-points) and 19 s (5×5×5 k-mesh, bands at 4 k-points) on 4 vCPUs (AMD EPYC).", "Our DFT code, HSE06 single point with band energies (8 atoms, 75 k-points, bands at 1 k-point): 1.7 min on 16 vCPUs (AMD EPYC).", "Our DFT code, r²SCAN DFPT Γ-point phonons, permittivity and Born charges with their ground state (8 atoms, 200 k-points, further k-points of its own for the field's response): 1.9 min on 16 vCPUs (AMD EPYC).", "pydefect, finite-size charge corrections, 17 runs: 2 to 4 s each on 4 vCPUs (AMD EPYC), summing to 49 s.", "Its runs, timed or not, include those on the perfect crystal, and the semilocal search for the defect's structures."]}}